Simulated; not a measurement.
{"formula": "K2Tl2PbCl6", "space_group": "C2/m", "property": "refractive index and optical absorption", "method": {"name": "r²SCAN with spin–orbit coupling, by independent particles, with the shift that would give HSE06's gap without the coupling, and without excitons, local fields or phonons", "program": "dft", "known_error": "In our tests it missed 15 measured gaps of compounds of Tl, Pb or Bi by 0.4 eV on average, mostly too low, and eight refractive indices were 4% too high."}, "notes": ["Each transition is smeared by 0.1 eV, which limits how well an onset is placed.", "In our tests on five halides of Tl or Pb, HSE06's gap with the coupling was 0.4 to 1.0 eV narrower than the measured one.", "The remaining notes are on the crystal's structure and ground state.", "Without spin–orbit coupling, the gap in r²SCAN+rVV10 of a halide of Tl or Pb is typically about 10% too narrow.", "With spin–orbit coupling a gap in r²SCAN+rVV10 is usually too narrow, so it needn't be nearer the real one than the gap without."], "values": {"refractive_index_at_long_wavelengths": 1.88, "electronic_permittivity": 3.52, "refractive_index_at_589_nm": 1.95, "refractive_index_at_589_nm_by_polarisation": {"at 29° from a": 1.91, "along b": 1.96, "at 48° from c": 1.98}, "birefringence_at_long_wavelengths": 0.048, "birefringence_at_589_nm": 0.07, "abbe_number": 16, "onset_of_direct_absorption_at_1_per_μm_eV": 3.72, "onset_above_band_gap_eV": 0.11, "onset_of_direct_absorption_at_10_per_μm_eV": 3.84, "direct_absorption_at_589_nm_per_μm": 0, "efficiency_of_an_ideal_solar_cell_0.5_μm_thick_by_direct_absorption_percent": 0.5}, "structure": {"cell": {"a": 7.799, "b": 12.972, "c": 7.6, "beta": 109.22}, "sites": [["K", "4g", 0, 0.3407, 0], ["Tl", "4h", 0, 0.178, 0.5], ["Pb", "2a", 0, 0, 0], ["Cl", "4i", 0.2238, 0, 0.7616], ["Cl", "8j", 0.2289, 0.1607, 0.2225]], "relaxed_in": "r²SCAN+rVV10", "starting_structure": "a calculated one from the Alexandria database"}, "ground_state": {"method": "r²SCAN+rVV10", "program": "dft", "energy_above_hull_meV_per_atom": 49, "magnetic_order": "none"}, "notes_on_the_results": {"notes": ["Every transition is moved up by 0.48 eV, which without the coupling would make the least direct gap 4.24 eV, as in HSE06. The coupling narrows r²SCAN's least direct gap by 0.52 eV, to 3.24 eV, which the shift makes 3.72 eV. It narrows r²SCAN's band gap by 0.52 eV, and the same change turns the 4.13 eV in HSE06 into 3.61 eV.", "The polarisations' onsets lie close together: their spread, from where one reaches 1 per μm to where all do, is 0.02 eV.", "Up to 11 eV, the mean ε₂, smoothed by 0.1 eV, has peaks of 2.0 at 4.0 eV, 2.3 at 4.6 eV, 4.4 at 5.5 eV and 4.4 at 6.2 eV.", "Without the coupling, by the same functional and shift, absorption would reach 1 per μm at 4.24 eV, which is 0.11 eV above its band gap of 4.13 eV; the spread between polarisations would be 0.25 eV; the index at 589 nm would be 1.90; the Abbe number would be 20.5; a film's efficiency would be 0.0%."]}, "run_times": {"this_property": ["r²SCAN single point, 2 runs (11 atoms): 13 s (3×3×3 k-mesh) and 23 s (96 k-points) on 4 vCPUs (Intel Xeon).", "r²SCAN single point with band energies (11 atoms, 3×3×3 k-mesh, bands at 73 k-points): 8 s on 16 vCPUs (Intel Xeon).", "r²SCAN single point with band energies (11 atoms, 3×3×3 k-mesh, bands at 30 k-points): 28 s on 4 vCPUs (Intel Xeon).", "HSE06 single point with band energies (11 atoms, 20 k-points, bands at 4 k-points): 16 s on 16 vCPUs (Intel Xeon).", "r²SCAN+SOC single point with band energies (11 atoms, 3×3×3 k-mesh, with a search for the band edges over many further k-points): 16 s on 16 vCPUs (Intel Xeon).", "r²SCAN+SOC single point with independent-particle optics (11 atoms, 30 k-points, 810-point k-mesh for the optics, 226 bands): 5.0 min on 16 vCPUs (Intel Xeon).", "r²SCAN single point with independent-particle optics (11 atoms, 30 k-points, 810-point k-mesh for the optics, 113 bands): 70 s on 16 vCPUs (Intel Xeon).", "r²SCAN single point with independent-particle optics (11 atoms, 60 k-points, 113 bands, k·p interpolation between the k-points): 91 s on 4 vCPUs (Intel Xeon).", "Together these used 2.0 vCPU-hours."]}}